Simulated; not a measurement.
{"formula": "YSc2Mg5", "space_group": "I4/mmm", "property": "magnetic moments under pressure", "method": {"name": "r²SCAN, from cells of slightly less and more volume with the shape and atoms relaxed, at 0 K", "program": "dft", "known_error": "In our tests of r²SCAN on three strongly magnetic metals, the net moment's fall with pressure was within 12% of the measured one in two of them, but three times too small in YFe₂, and in 29 crystals whose d ln m/d ln V was 1 or more, another meta-GGA found no magnetic order in half, and typically differed by a factor of two in the rest."}, "caution": "The crystal's structure or ground state is in some doubt; see the notes after the results.", "values": {"log_moment_slope_with_log_volume": 0.26, "hydrostatic_bulk_modulus_GPa": 46.1}, "structure": {"cell": {"a": 5.138, "c": 14.533}, "sites": [["Y", "2a", 0, 0, 0], ["Sc", "4e", 0, 0, 0.2555], ["Mg", "2b", 0, 0, 0.5], ["Mg", "8g", 0, 0.5, 0.1294]], "relaxed_in": "r²SCAN", "starting_structure": "a calculated one from the Alexandria database"}, "ground_state": {"method": "r²SCAN", "program": "dft", "energy_above_hull_meV_per_atom": 6, "magnetic_order": "ferromagnetic"}, "notes_on_the_results": {"notes": ["With 2% less and more volume (steps of 0.02 in ln V), and the shape and atoms relaxed, in the same magnetic order, the pressure changes by +0.96 and −0.89 GPa, which is a bulk modulus of 46.1 GPa. Each 1% of volume changes a by 0.33% and c by 0.33%.", "The integral of the spin density's size, which is 0.13 μB per atom, changes by −0.51% when squeezed and by +0.54% when stretched, so d ln m/d ln V is 0.26. The net moment changes by +0.001 and 0.000 μB per formula unit.", "The remaining notes are on the crystal's structure and ground state.", "DFT often gives a metal weak moments that the real one lacks, so this one's may not be real."]}, "run_times": {"this_property": ["r²SCAN relaxation in a fixed cell, 7 runs (8 atoms, 512 k-points, spin-polarised): from 10 s (1 step) to 20 s (3 steps) on 16 vCPUs (AMD EPYC), summing to 1.9 min."]}}